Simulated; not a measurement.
{"formula": "ZnInAlTe2Se2", "space_group": "P1", "property": "Bader charges", "method": {"name": "r²SCAN+rVV10, with Bader's analysis of the density", "program": "our DFT code", "known_error": "In our tests on over 100 crystals, our DFT code's and VASP's mean charges of an element differed by 0.01 e in the median, and by about 0.3 e at most, in perchlorates, where our DFT code's match a calculation with all the electrons."}, "notes": ["A Bader charge is not an oxidation state: in a salt it's usually smaller, and in an alloy it also counts how the atoms share the space.", "Our own script averages the atoms' charges, and gives any maximum of the density on a bond between two like atoms of a non-metal or metalloid to those atoms.", "The values leave out spin–orbit coupling.", "The remaining notes are on the crystal's structure and ground state.", "The gap in r²SCAN+rVV10 is typically 20 to 30% too narrow, by our tests.", "With spin–orbit coupling a gap in r²SCAN+rVV10 is usually too narrow, so it needn't be nearer the real one than the gap without."], "values": {"mean_charges_e": {"Zn": 0.7, "In": 0.97, "Al": 2.11, "Te": -0.83, "Se": -1.06}, "mean_basin_volumes_Å3": {"Zn": 15.9, "In": 22.3, "Al": 7.4, "Te": 41.8, "Se": 35.0}}, "structure": {"cell": {"a": 5.735, "b": 5.843, "c": 7.154, "alpha": 112.98, "beta": 113.24, "gamma": 90.08}, "sites": [["Zn", "1a", 0, 0, 0], ["In", "1a", 0.2698, 0.7639, 0.4976], ["Al", "1a", 0.4985, 0.5338, 0.9952], ["Te", "1a", 0.0924, 0.167, 0.7368], ["Te", "1a", 0.8464, 0.37, 0.2586], ["Se", "1a", 0.3969, 0.8993, 0.2369], ["Se", "1a", 0.6493, 0.6235, 0.7569]], "relaxed_in": "r²SCAN+rVV10", "starting_structure": "a calculated one from the Open Quantum Materials Database"}, "ground_state": {"method": "r²SCAN+rVV10", "program": "our DFT code", "energy_above_hull_meV_per_atom": 53, "magnetic_order": "none"}, "run_times": {"this_property": ["Our DFT code, r²SCAN+rVV10 single point with Bader charges (7 atoms, 245 k-points): 19 s on 16 vCPUs (AMD EPYC)."]}}